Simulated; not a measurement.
{"formula": "CsCoInF6", "space_group": "Imma", "property": "refractive index and optical absorption", "method": {"name": "r²SCAN+U by independent particles, moved to HSE06's gap, without excitons, local fields, phonons or spin–orbit coupling", "program": "dft", "known_error": "We have no test on magnets, and in our tests on 54 other crystals with direct gaps over 1.2 eV, it missed the refractive index measured below the gap by 3% on average."}, "notes": ["In a magnet one shift for all transitions is crude, and those within an ion's own shell, which colour many such crystals, are missing.", "Spin–orbit coupling, which is left out, may change the gap and this spectrum.", "The onsets share the error of HSE06's gap. In our tests on 44 magnetic insulators of 3d metals, HSE06 missed the measured gap, mostly an edge of absorption, by 0.7 eV on average, and was usually too wide.", "The remaining notes are on the crystal's structure and ground state.", "In our tests on five chlorides and bromides, the gap in r²SCAN with a U was up to 1.5 eV too narrow. We have tested no fluoride, whose gap may be several eV too narrow.", "r²SCAN+U can choose the wrong magnetic order, or give one to a crystal that really has none."], "structure": {"cell": {"a": 7.476, "b": 7.74, "c": 10.846}, "sites": [["Cs", "4e", 0, 0.25, 0.5926], ["Co", "4c", 0.25, 0.25, 0.25], ["In", "4a", 0, 0, 0], ["F", "4e", 0, 0.25, 0.31], ["F", "4e", 0, 0.25, 0.9215], ["F", "16j", 0.2038, 0.0618, 0.1195]], "relaxed_in": "r²SCAN+U (U = 2.3 eV on Co)", "starting_structure": "a calculated one from the Alexandria database"}, "values": {"refractive_index_at_long_wavelengths": 1.49, "electronic_permittivity": 2.21, "refractive_index_at_589_nm": 1.5, "refractive_index_at_589_nm_by_polarisation": {"along a": 1.51, "along b": 1.49, "along c": 1.5}, "birefringence_at_long_wavelengths": 0.017, "birefringence_at_589_nm": 0.018, "abbe_number": 62, "onset_of_direct_absorption_at_1_per_μm_eV": 4.81, "onset_above_band_gap_eV": 1.09, "onset_of_direct_absorption_at_10_per_μm_eV": 6.97, "direct_absorption_at_589_nm_per_μm": 0, "efficiency_of_an_ideal_solar_cell_0.5_μm_thick_by_direct_absorption_percent": 0.0}, "ground_state": {"method": "r²SCAN+U", "program": "dft", "energy_above_hull_meV_per_atom": 0, "magnetic_order": "antiferromagnetic"}, "notes_on_the_results": {"notes": ["Every transition is moved up by 0.83 eV, which makes the least direct gap 3.72 eV, as in HSE06. That is also its band gap.", "The transition across r²SCAN+U's least direct gap, at Γ, is forbidden or nearly so: its Kane energy 2|p|²/m is under 0.01 eV. No transition at that point up to 3.0 eV higher has a mean Kane energy of 1 eV.", "Direct absorption that is under 1 per μm, but can still matter in a thick piece, begins at the least direct gap of 3.72 eV.", "Some polarisation reaches 1 per μm at 4.66 eV, and each has done so by 5.38 eV. But they don't all reach it at once until 5.56 eV. By axis, it is first reached at 4.88 eV along a, 5.37 eV along b and 4.66 eV along c.", "Up to 11 eV, the mean ε₂, smoothed by 0.1 eV, has peaks of 0.99 at 9.4 eV and 1.2 at 10.2 eV."]}, "run_times": {"this_property": ["HSE06 single point with band energies (18 atoms, 3×3×3 k-mesh, bands at 4 k-points, spin-polarised): 23 s on 16 vCPUs (AMD EPYC).", "r²SCAN+U single point with independent-particle optics (18 atoms, 5×5×5 k-mesh, 154 bands, k·p interpolation between the k-points, spin-polarised): 46 s on 16 vCPUs (AMD EPYC).", "r²SCAN+U single point with independent-particle optics (18 atoms, 5×5×5 k-mesh, 1 k-point for the optics, 41 empty bands, spin-polarised): 26 s on 16 vCPUs (AMD EPYC).", "Together these used 25 vCPU-minutes."]}}